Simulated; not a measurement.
{"material": "monolayer WSSe (S side down) on Al(100)", "family": "contacts to monolayer semiconductors", "design": {"channel": "S-down-WSSe", "contact": "Al", "face": "(100)"}, "system": "monolayer WSSe (S side down) on Al(100)", "channel": "WSSe (S side down)", "contact": "Al", "contact_structure": "fcc", "contact_face": "(100)", "method": "One unstrained sheet on a slab of the contact, relaxed in r²SCAN+rVV10 by our DFT code, with 0.1 eV of Gaussian smearing, from a structure that the learned potential PET-MAD had chosen and relaxed. The free sheet's HSE06 band edges, with spin–orbit shifts from r²SCAN in VASP, are placed by the electrostatic potential at the sheet's innermost atoms. The values are the cells' weighted mean.", "check_against_measurements": {"summary": "Against published spectra of 18 monolayers on clean conductors (such as those of Bruix et al.), hole barriers were 0.20 eV off (root mean square, and 0.64 at worst), and the change from one channel to another 0.13 eV off, while three monolayer transistors' electron barriers (Xing et al. and Liu et al.) were 0.16 to 0.63 eV under the calculated ones. The change from one contact to another is much less sure: in those spectra it was 0.23 eV off, no better than predicting no change (0.20), and in devices, mostly of thicker flakes that were calculated as one sheet, it was 0.34 eV off against 0.42, a gain that rests on one laboratory's series, with only 5 of 14 large calculated changes measured at half their size or more. One more measured contact gave no result, as its relaxation didn't settle. A later comparison, with one spectrum each of MoSSe, WSSe, PtTe₂, phosphorene, arsenene and PbI₂ (such as that of Sakano et al.), was worse: their hole barriers were 0.38 eV off (0.73 for phosphorene), and a change of channel 0.41 eV, against 0.73 for predicting none. Beyond those, only the dichalcogenides of Mo and W, PtSe₂, InSe and GaSe were compared. The other properties, the metallic compounds and most of the other contacts weren't.", "properties": {"electron barrier": {"bar": "missed, with an error of 0.23 eV in a change of contact in spectra, against 0.20 for predicting no change, though it met the bar in devices and, over all the spectra, for a change of channel", "least_change_taken_as_resolved": "0.45 eV"}, "hole barrier": {"bar": "missed, with an error of 0.23 eV in a change of contact in spectra, against 0.20 for predicting no change, though it met the bar in devices and, over all the spectra, for a change of channel", "least_change_taken_as_resolved": "0.45 eV"}}, "failed": {"a barrier's change between two contacts, against spectra": "an error in a change of 0.23 eV, against a bar of 0.40 and 0.20 for predicting no change, though it beat that against devices"}}, "limits": "This is an ideal, clean and static contact to an undoped sheet, unlike a metal that is evaporated straight onto one. The free sheet's edges are moved rigidly, which leaves out the contact's screening of the gap and the mixing of their states. Barriers read from transistors can be far lower. Only pure Fe, Co and Ni have spin, and no charge density wave is looked for, though a contact's free top layer can relax into one. The sheet can shift one thin slab's work function by up to about 0.3 eV.", "notes": ["its edges are moved with the potential at its middle, so once carriers enter a band that lies on one side, the barriers can be off by about 0.3 eV"], "definitions": "The electron barrier is the sheet's conduction edge less the Fermi level, and the hole barrier the Fermi level less its valence edge. The spacing is between the two facing planes of atoms. The work of separation parts the two without letting either relax.", "free_sheet": {"structure": "Janus 2H", "lattice_A": [3.233, 3.233], "ionisation_energy_eV": 5.964, "electron_affinity_eV": 4.034}, "values": {"electron_barrier_eV": 0.501, "hole_barrier_eV": 1.429, "work_function_of_slab_underside_eV": 4.404, "vacuum_level_change_on_adding_sheet_eV": -0.552, "rigid_work_of_separation_J_per_m2": 0.389, "spacing_between_outer_planes_A": 3.131}, "cells": [{"contact_thickness": "5 planes", "contact_strains": [0.003, -0.0073], "area_A2": 63.36, "weight": 0.5, "values": {"electron_barrier_eV": 0.536, "hole_barrier_eV": 1.394, "work_function_of_slab_underside_eV": 4.445, "vacuum_level_change_on_adding_sheet_eV": -0.558, "rigid_work_of_separation_J_per_m2": 0.384, "spacing_between_outer_planes_A": 3.143}, "largest_force_eV_per_A": 0.007, "structure_from_learned_potential": {"cell_A": [[0.0, 5.6, 0.0], [-11.315, -2.8, 0.0], [0.0, 0.0, 28.138]], "symbols": ["W", "S", "Se", "W", "S", "Se", "W", "S", "Se", "W", "S", "Se", "W", "S", "Se", "W", "S", "Se", "W", "S", "Se", "Al", "Al", "Al", "Al", "Al", "Al", "Al", "Al", "Al", "Al", "Al", "Al", "Al", "Al", "Al", "Al", "Al", "Al", "Al", "Al", "Al", "Al", "Al", "Al", "Al", "Al", "Al", "Al", "Al", "Al", "Al", "Al", "Al", "Al", "Al", "Al", "Al", "Al", "Al", "Al"], "positions_A": [[-12.754, 3.84, 19.43], [-12.753, 5.703, 17.908], [-12.753, 5.706, 21.132], [-9.522, 3.84, 19.431], [-9.51, 5.704, 17.907], [-9.519, 5.706, 21.134], [-11.136, 6.641, 19.432], [-11.138, 8.504, 17.902], [-11.137, 8.506, 21.137], [-6.29, 3.841, 19.434], [-6.279, 5.703, 17.906], [-6.285, 5.706, 21.138], [-7.902, 6.641, 19.434], [-7.911, 8.503, 17.906], [-7.906, 8.506, 21.138], [-3.057, 3.841, 19.432], [-3.051, 5.704, 17.903], [-3.053, 5.706, 21.137], [-4.671, 6.64, 19.431], [-4.68, 8.503, 17.907], [-4.672, 8.505, 21.135], [0.024, 0.008, 15.206], [-2.846, 0.008, 15.202], [-5.704, 0.004, 15.165], [-8.531, 0.003, 15.117], [-0.014, 2.807, 15.069], [-2.807, 2.807, 15.074], [-5.606, 2.804, 15.124], [-8.434, 2.804, 15.173], [-9.901, 1.4, 13.122], [-1.414, 4.2, 13.122], [-4.243, 4.2, 13.122], [-7.072, -1.4, 13.122], [-9.901, -1.4, 13.122], [-1.414, 1.4, 13.122], [-4.243, 1.4, 13.122], [-7.072, 1.4, 13.122], [-8.487, 0.0, 11.086], [0.0, 2.8, 11.086], [-2.829, 2.8, 11.086], [-5.658, 2.8, 11.086], [-8.487, 2.8, 11.086], [0.0, 0.0, 11.086], [-2.829, 0.0, 11.086], [-5.658, 0.0, 11.086], [-7.072, -1.4, 9.036], [-9.901, -1.4, 9.036], [-1.414, 1.4, 9.036], [-4.243, 1.4, 9.036], [-7.072, 1.4, 9.036], [-9.901, 1.4, 9.036], [-1.414, 4.2, 9.036], [-4.243, 4.2, 9.036], [-5.658, 2.8, 7.0], [-8.487, 2.8, 7.0], [0.0, 0.0, 7.0], [-2.829, 0.0, 7.0], [-5.658, 0.0, 7.0], [-8.487, 0.0, 7.0], [0.0, 2.8, 7.0], [-2.829, 2.8, 7.0]]}, "structure_after_dft": {"cell_A": [[0.0, 5.6, 0.0], [-11.315, -2.8, 0.0], [0.0, 0.0, 28.138]], "symbols": ["W", "S", "Se", "W", "S", "Se", "W", "S", "Se", "W", "S", "Se", "W", "S", "Se", "W", "S", "Se", "W", "S", "Se", "Al", "Al", "Al", "Al", "Al", "Al", "Al", "Al", "Al", "Al", "Al", "Al", "Al", "Al", "Al", "Al", "Al", "Al", "Al", "Al", "Al", "Al", "Al", "Al", "Al", "Al", "Al", "Al", "Al", "Al", "Al", "Al", "Al", "Al", "Al", "Al", "Al", "Al", "Al", "Al"], "positions_A": [[-12.756, 3.777, 19.683], [-12.756, 5.644, 18.151], [-12.756, 5.644, 21.385], [-9.524, 3.778, 19.684], [-9.521, 5.644, 18.151], [-9.522, 5.644, 21.385], [-11.14, 6.578, 19.686], [-11.141, 8.442, 18.15], [-11.14, 8.445, 21.385], [-6.291, 3.778, 19.685], [-6.288, 5.643, 18.15], [-6.289, 5.645, 21.385], [-7.906, 6.578, 19.685], [-7.91, 8.443, 18.15], [-7.908, 8.444, 21.385], [-3.058, 3.778, 19.686], [-3.056, 5.642, 18.15], [-3.057, 5.645, 21.385], [-4.674, 6.578, 19.684], [-4.676, 8.443, 18.151], [-4.675, 8.444, 21.385], [0.007, 0.0, 15.037], [-2.838, 0.0, 15.036], [-5.676, 0.001, 15.017], [-8.502, 0.001, 14.993], [-0.005, 2.801, 14.979], [-2.822, 2.801, 14.98], [-5.642, 2.801, 14.996], [-8.469, 2.8, 15.02], [-9.901, 1.4, 12.987], [-1.414, 4.2, 12.987], [-4.243, 4.2, 12.987], [-7.072, -1.4, 12.987], [-9.901, -1.4, 12.987], [-1.414, 1.4, 12.987], [-4.243, 1.4, 12.987], [-7.072, 1.4, 12.987], [-8.487, 0.0, 10.941], [0.0, 2.8, 10.941], [-2.829, 2.8, 10.941], [-5.658, 2.8, 10.941], [-8.487, 2.8, 10.941], [0.0, 0.0, 10.941], [-2.829, 0.0, 10.941], [-5.658, 0.0, 10.941], [-7.072, -1.4, 8.898], [-9.901, -1.4, 8.898], [-1.414, 1.4, 8.898], [-4.243, 1.4, 8.898], [-7.072, 1.4, 8.898], [-9.901, 1.4, 8.898], [-1.414, 4.2, 8.898], [-4.243, 4.2, 8.898], [-5.658, 2.8, 6.879], [-8.487, 2.8, 6.879], [0.0, 0.0, 6.879], [-2.829, 0.0, 6.879], [-5.658, 0.0, 6.879], [-8.487, 0.0, 6.879], [0.0, 2.8, 6.879], [-2.829, 2.8, 6.879]]}}, {"contact_thickness": "6 planes", "contact_strains": [0.003, -0.0073], "area_A2": 63.36, "weight": 0.5, "values": {"electron_barrier_eV": 0.466, "hole_barrier_eV": 1.464, "work_function_of_slab_underside_eV": 4.364, "vacuum_level_change_on_adding_sheet_eV": -0.547, "rigid_work_of_separation_J_per_m2": 0.394, "spacing_between_outer_planes_A": 3.119}, "largest_force_eV_per_A": 0.006, "structure_from_learned_potential": {"cell_A": [[0.0, 5.6, 0.0], [-11.315, -2.8, 0.0], [0.0, 0.0, 30.144]], "symbols": ["W", "S", "Se", "W", "S", "Se", "W", "S", "Se", "W", "S", "Se", "W", "S", "Se", "W", "S", "Se", "W", "S", "Se", "Al", "Al", "Al", "Al", "Al", "Al", "Al", "Al", "Al", "Al", "Al", "Al", "Al", "Al", "Al", "Al", "Al", "Al", "Al", "Al", "Al", "Al", "Al", "Al", "Al", "Al", "Al", "Al", "Al", "Al", "Al", "Al", "Al", "Al", "Al", "Al", "Al", "Al", "Al", "Al", "Al", "Al", "Al", "Al", "Al", "Al", "Al", "Al"], "positions_A": [[-20.8, 3.839, 21.438], [-20.788, 5.702, 19.913], [-20.798, 5.704, 23.141], [-17.569, 3.839, 21.44], [-17.558, 5.702, 19.912], [-17.564, 5.705, 23.144], [-19.181, 6.639, 21.44], [-19.19, 8.502, 19.912], [-19.184, 8.504, 23.144], [-14.335, 3.839, 21.438], [-14.33, 5.702, 19.908], [-14.332, 5.704, 23.142], [-15.949, 6.639, 21.437], [-15.959, 8.502, 19.913], [-15.95, 8.504, 23.141], [-11.099, 3.84, 21.438], [-11.102, 5.702, 19.908], [-11.1, 5.704, 23.143], [-12.717, 6.638, 21.436], [-12.715, 8.502, 19.914], [-12.716, 8.504, 23.138], [-0.018, 0.007, 17.07], [-2.811, 0.007, 17.068], [-5.608, 0.004, 17.12], [-8.433, 0.004, 17.17], [0.026, 2.808, 17.208], [-2.843, 2.807, 17.208], [-5.703, 2.804, 17.17], [-8.533, 2.803, 17.123], [-9.901, 1.4, 15.123], [-1.414, 4.2, 15.123], [-4.243, 4.2, 15.123], [-7.072, -1.4, 15.123], [-9.901, -1.4, 15.123], [-1.414, 1.4, 15.123], [-4.243, 1.4, 15.123], [-7.072, 1.4, 15.123], [-8.487, 0.0, 13.105], [0.0, 2.8, 13.105], [-2.829, 2.8, 13.105], [-5.658, 2.8, 13.105], [-8.487, 2.8, 13.105], [0.0, 0.0, 13.105], [-2.829, 0.0, 13.105], [-5.658, 0.0, 13.105], [-7.072, -1.4, 11.064], [-9.901, -1.4, 11.064], [-1.414, 1.4, 11.064], [-4.243, 1.4, 11.064], [-7.072, 1.4, 11.064], [-9.901, 1.4, 11.064], [-1.414, 4.2, 11.064], [-4.243, 4.2, 11.064], [-5.658, 2.8, 9.035], [-8.487, 2.8, 9.035], [0.0, 0.0, 9.035], [-2.829, 0.0, 9.035], [-5.658, 0.0, 9.035], [-8.487, 0.0, 9.035], [0.0, 2.8, 9.035], [-2.829, 2.8, 9.035], [-4.243, 1.4, 7.0], [-7.072, 1.4, 7.0], [-9.901, 1.4, 7.0], [-1.414, 4.2, 7.0], [-4.243, 4.2, 7.0], [-7.072, -1.4, 7.0], [-9.901, -1.4, 7.0], [-1.414, 1.4, 7.0]]}, "structure_after_dft": {"cell_A": [[0.0, 5.6, 0.0], [-11.315, -2.8, 0.0], [0.0, 0.0, 30.144]], "symbols": ["W", "S", "Se", "W", "S", "Se", "W", "S", "Se", "W", "S", "Se", "W", "S", "Se", "W", "S", "Se", "W", "S", "Se", "Al", "Al", "Al", "Al", "Al", "Al", "Al", "Al", "Al", "Al", "Al", "Al", "Al", "Al", "Al", "Al", "Al", "Al", "Al", "Al", "Al", "Al", "Al", "Al", "Al", "Al", "Al", "Al", "Al", "Al", "Al", "Al", "Al", "Al", "Al", "Al", "Al", "Al", "Al", "Al", "Al", "Al", "Al", "Al", "Al", "Al", "Al", "Al"], "positions_A": [[-20.802, 3.783, 21.685], [-20.799, 5.649, 20.152], [-20.801, 5.649, 23.387], [-17.569, 3.783, 21.686], [-17.566, 5.648, 20.152], [-17.567, 5.65, 23.386], [-19.185, 6.583, 21.686], [-19.188, 8.448, 20.152], [-19.186, 8.45, 23.387], [-14.336, 3.783, 21.688], [-14.334, 5.647, 20.151], [-14.335, 5.65, 23.387], [-15.952, 6.583, 21.685], [-15.954, 8.449, 20.152], [-15.953, 8.449, 23.387], [-11.102, 3.783, 21.688], [-11.104, 5.647, 20.151], [-11.103, 5.65, 23.387], [-12.719, 6.583, 21.685], [-12.719, 8.449, 20.153], [-12.719, 8.449, 23.387], [-0.006, 0.002, 17.002], [-2.825, 0.002, 17.001], [-5.645, 0.001, 17.017], [-8.472, 0.0, 17.044], [0.008, 2.8, 17.065], [-2.834, 2.8, 17.066], [-5.672, 2.8, 17.046], [-8.5, 2.801, 17.019], [-9.901, 1.4, 15.009], [-1.414, 4.2, 15.009], [-4.243, 4.2, 15.009], [-7.072, -1.4, 15.009], [-9.901, -1.4, 15.009], [-1.414, 1.4, 15.009], [-4.243, 1.4, 15.009], [-7.072, 1.4, 15.009], [-8.487, 0.0, 12.982], [0.0, 2.8, 12.982], [-2.829, 2.8, 12.982], [-5.658, 2.8, 12.982], [-8.487, 2.8, 12.982], [0.0, 0.0, 12.982], [-2.829, 0.0, 12.982], [-5.658, 0.0, 12.982], [-7.072, -1.4, 10.956], [-9.901, -1.4, 10.956], [-1.414, 1.4, 10.956], [-4.243, 1.4, 10.956], [-7.072, 1.4, 10.956], [-9.901, 1.4, 10.956], [-1.414, 4.2, 10.956], [-4.243, 4.2, 10.956], [-5.658, 2.8, 8.93], [-8.487, 2.8, 8.93], [0.0, 0.0, 8.93], [-2.829, 0.0, 8.93], [-5.658, 0.0, 8.93], [-8.487, 0.0, 8.93], [0.0, 2.8, 8.93], [-2.829, 2.8, 8.93], [-4.243, 1.4, 6.909], [-7.072, 1.4, 6.909], [-9.901, 1.4, 6.909], [-1.414, 4.2, 6.909], [-4.243, 4.2, 6.909], [-7.072, -1.4, 6.909], [-9.901, -1.4, 6.909], [-1.414, 1.4, 6.909]]}}], "notes_on_the_results": {"notes": ["the sheet is polar, so its ionisation energy and affinity are those of the side that faces the contact; on the free sheet's far side the vacuum level differs from that side's by −0.71 eV, in r²SCAN"]}, "run_times": ["starting structure from the learned potential PET-MAD, 2 runs (61 to 69 atoms): 49 to 50 s each on 16 vCPUs (Intel Xeon).", "r²SCAN+rVV10 relaxation in our DFT code, 2 runs (61 to 69 atoms): 316 to 343 s each on 16 vCPUs (AMD EPYC).", "r²SCAN+rVV10 single point in our DFT code (61 atoms): 112 s on 16 vCPUs (Intel Xeon).", "r²SCAN+rVV10 single points on the whole and its two parts in our DFT code, 2 runs (61 to 69 atoms): 118 to 150 s each on 16 vCPUs (AMD EPYC, Intel Xeon).", "r²SCAN+rVV10 single point in our DFT code (69 atoms): 93 s on 60 vCPUs (AMD EPYC)."]}